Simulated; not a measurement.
{"subject": "Segregation of Cl in place of Ti to the coincidence interface of C54 TiSi2(001) with N-terminated TiN(111)", "series": ["Guests in place of Ti at the coincidence interface of C54 TiSi2(001) with N-terminated TiN(111), in which the guest changes", "Cl in place of Ti at the interfaces of TiSi2 (C54), in which the other material or the faces that meet changes"], "method": "Plane-wave PAW r²SCAN in our DFT code, at a cutoff of 510 eV, with no spin–orbit coupling, zero-point energy or entropy. The periodic cell has 253 sites and one guest for every 1.38 nm² of the interface, 12.6 Å from its images. Its size is fixed, and its second interface, whose atoms are held, is 11.9 Å away across the TiSi2. The learned potential PET-MAD proposed forms at the interface from 65 starts. r²SCAN relaxed 9 of those forms, mostly the likeliest to be lowest. The perfect crystal, in a cell of 96 sites, was searched likewise. Throughout, the perfect crystal included, the guest replaces one Ti atom. It may prefer another sort of site, which isn't compared here. A guest beside a vacancy wasn't tried, and a large one may lie lower there. Nor was it tried on the sites of the TiN or inside that, where it may lie lower. Relaxations ran to 0.015 eV/Å, looser than the program's default, on 4 k-points with a Gaussian smearing of 0.25 eV. Each energy is a single point on 21 k-points, at a smearing of 0.15 eV, with a search for lower electronic states, extrapolated to no smearing. In those the program solves a few k-points and interpolates to the rest, which isn't its default, and the search's trials take a coarser mesh. The other cells' meshes are about as dense. The other methods are such single points on r²SCAN's lowest structures, scaled to their own volume of TiSi2: PBEsol (480 eV, lengths × 0.996) and RPBE (480 eV, lengths × 1.0114). Neighbours are an element's atoms up to 1.25 times as far as its nearest. A Bader charge is left out where the program warned that the basins are ill-defined. A segregation energy is a form's energy less that of the guest's lowest form in the perfect crystal, so a negative one means that the interface binds it. Whether the guest would dissolve or precipitate isn't tested.", "known_errors": "In our tests on 6 cases at interfaces, twice the area moved the lowest segregation energy by 0.04 eV on average (8% of the mean size, and at most 0.11 eV), and the change in the work of separation by 0.07 eV on average (8% of the mean size, and at most 0.18 eV). Harder searches on other potentials found a form over 0.05 eV lower, in the bulk or at the interface, in none of 20 random cases, and on the faces in 4 of 20. None of those tests had a compound wire or SiO2. ", "lab_check": "Too few measurements could be compared to pass or fail our segregation energies at interfaces. Against the only one, a loosely measured enthalpy at Al's interface with Al₂O₃, r²SCAN bound the guest too weakly, by 57% of the measured size.", "clean_interface": {"method": "r²SCAN", "surface_cells_of_wire_and_partner": [7, 19], "angle_between_their_shortest_lattice_vectors_deg": 4.2, "wire_strain_percent": 0, "partner_principal_strains_percent": [-3.1, -3.6], "wire_thickness_A": 11.9, "partner_thickness_A": 9.1, "wire_atoms_in_a_full_layer": 21, "wire_atoms_added_at_the_interface": -6, "wires_outer_layers": [{"atoms": 15, "spacing_from_the_partners_first_layer_A": 1.25}], "pairs_across_the_interface": {"Si-N": {"shortest_A": 1.71, "within_2.18_A": {"pairs_per_nm2": 8.7, "mean_A": 1.79}}, "Si-Ti": {"shortest_A": 2.63, "within_3.25_A": {"pairs_per_nm2": 7.3, "mean_A": 2.9}}, "Ti-N": {"shortest_A": 1.96, "within_2.77_A": {"pairs_per_nm2": 17.4, "mean_A": 2.04}}, "Ti-Ti": {"shortest_A": 2.81, "within_3.84_A": {"pairs_per_nm2": 17.4, "mean_A": 2.94}}}, "parted_face": "The faces keep the interface's own arrangement or number of atoms, so they aren't both perfect.", "work_of_adhesion_against_a_perfect_face_J_m2": 3.46, "work_of_parting_one_layer_within_the_wire_J_m2": 2.88, "doubts": ["Some of these results are doubtful; see the notes after them."], "found_by": "learned potentials' searches over translations and the number of the wire's formula units, with the lowest forms relaxed in r²SCAN. The orientation and termination were chosen, and the interface was kept sharp.", "antisites": "The clean interface already has Ti on a site of the crystal's Si (0.5 Å from the plane) and Si on sites of the crystal's Ti (2.7 to 3.0 Å from the plane). Sites here are named by their atoms in the clean cell. So a guest or vacancy in such an atom's place is really on the other sublattice, and its binding includes that antisite's removal, while the other element in its place restores the crystal's order.", "notes_on_the_results": {"doubts": ["At this strain the bare N-terminated face is metastable. "]}}, "in_the_perfect_crystal": [{"form": "in place of Ti", "r²SCAN": {"site_without_the_guest": {"neighbours": "10 Si at a mean 2.67 Å and 4 Ti at a mean 3.19 Å", "Voronoi_volume_A3": 14.0}, "guest_off_that_site_A": 1.08, "guest_to_neighbours_A": {"Si": [2.23, 2.23], "Ti": [2.61, 2.61]}, "guest_Voronoi_volume_A3": 16.1, "largest_move_of_the_host_A": 0.53, "guest_Bader_charge_e": -0.97}}], "at_the_interface": [{"form": "in place of Ti, 1.7 Å from the plane", "such_places_per_nm2": 0.73, "r²SCAN": {"site_without_the_guest": {"neighbours": "10 Si at a mean 2.63 Å and 2 Ti at a mean 3.21 Å", "Voronoi_volume_A3": 13.9}, "guest_off_that_site_A": 1.14, "guest_to_neighbours_A": {"Si": [2.16, 2.35], "N": [2.84, 2.88, 3.07]}, "guest_Voronoi_volume_A3": 17.5, "largest_move_of_the_host_A": 0.88, "guest_Bader_charge_e": -0.86, "segregation_energy_eV": -2.66}}, {"form": "in place of Ti, 1.5 Å from the plane", "such_places_per_nm2": 0.73, "r²SCAN": {"site_without_the_guest": {"neighbours": "3 N at a mean 2.02 Å and 3 Si at a mean 2.73 Å", "Voronoi_volume_A3": 12.8}, "guest_off_that_site_A": 1.1, "guest_to_neighbours_A": {"Si": [2.24], "Ti": [2.49, 2.99], "N": [2.77, 2.79, 2.99]}, "guest_Voronoi_volume_A3": 16.9, "largest_move_of_the_host_A": 0.93, "guest_Bader_charge_e": -0.8, "segregation_energy_eV": -2.58}}, {"form": "in place of Ti, 1.5 Å from the plane", "such_places_per_nm2": 0.73, "r²SCAN": {"site_without_the_guest": {"neighbours": "3 N at a mean 2.02 Å and 4 Si at a mean 2.90 Å", "Voronoi_volume_A3": 13.0}, "guest_off_that_site_A": 1.14, "guest_to_neighbours_A": {"Si": [2.09], "Ti": [2.55], "N": [2.58, 3.01, 3.15]}, "guest_Voronoi_volume_A3": 18.1, "largest_move_of_the_host_A": 0.73, "segregation_energy_eV": -2.45}}, {"form": "off its site, 1.6 Å from the plane, with one Ti site left empty 2.3 Å away", "such_places_per_nm2": 0.73, "r²SCAN": {"site_without_the_guest": {"neighbours": "3 N at a mean 2.04 Å and 4 Si at a mean 2.77 Å", "Voronoi_volume_A3": 12.6}, "guest_off_that_site_A": 2.28, "guest_to_neighbours_A": {"Si": [2.15], "Ti": [2.48, 2.65], "N": [2.68, 2.87]}, "guest_Voronoi_volume_A3": 18.1, "largest_move_of_the_host_A": 1.61, "segregation_energy_eV": -2.32}}, {"form": "in place of Ti, 1.5 Å from the plane", "such_places_per_nm2": 0.73, "r²SCAN": {"site_without_the_guest": {"neighbours": "3 N at a mean 2.02 Å and 3 Si at a mean 2.68 Å", "Voronoi_volume_A3": 12.5}, "guest_off_that_site_A": 1.45, "guest_to_neighbours_A": {"Si": [2.13], "Ti": [2.47], "N": [2.48]}, "guest_Voronoi_volume_A3": 17.7, "largest_move_of_the_host_A": 1.35, "guest_Bader_charge_e": -0.79, "segregation_energy_eV": -2.24}}, {"form": "off its site, 2.0 Å from the plane, with one Ti site (the tightest) left empty 2.7 Å away", "such_places_per_nm2": 0.73, "r²SCAN": {"site_without_the_guest": {"neighbours": "3 N at a mean 2.03 Å and 4 Si at a mean 2.74 Å", "Voronoi_volume_A3": 12.3}, "guest_off_that_site_A": 2.66, "guest_to_neighbours_A": {"Si": [2.32, 2.56, 2.63], "Ti": [2.36], "N": [2.82]}, "guest_Voronoi_volume_A3": 18.0, "largest_move_of_the_host_A": 1.37, "guest_Bader_charge_e": -0.8, "segregation_energy_eV": -1.85}}, {"form": "in place of Ti, 2.0 Å from the plane (the roomiest site)", "such_places_per_nm2": 0.73, "r²SCAN": {"site_without_the_guest": {"neighbours": "9 Si at a mean 2.65 Å and 6 Ti at a mean 3.48 Å", "Voronoi_volume_A3": 14.7}, "guest_off_that_site_A": 1.29, "guest_to_neighbours_A": {"Si": [2.3, 2.52, 2.84], "Ti": [2.46], "N": [2.95, 2.98, 3.29]}, "guest_Voronoi_volume_A3": 17.6, "largest_move_of_the_host_A": 1.23, "guest_Bader_charge_e": -0.82, "segregation_energy_eV": -1.63}}], "lowest_form": {"segregation_energy_eV": {"r²SCAN": -2.66, "PBEsol": -2.63, "RPBE": -2.55}, "agreement": "The methods agree on the sign. In r²SCAN, PBEsol and RPBE the interface binds the guest. They span 0.11 eV, or 4% of the largest.", "second_code": "On the same structures and the relaxations' k-points, VASP's r²SCAN differs from our DFT code's by +0.006 eV, or 0.2% of the value."}, "cohesion": {"method": "The cell is parted between its two materials by 13 Å of vacuum, with a dipole correction, and relaxed. The change in the work of separation is the guest's energy on the faces less that in its lowest form at the interface (Rice and Wang's measure), so a positive one strengthens it and a negative one embrittles it. This is ideal brittle parting, with no plasticity, and it matters only as far as the guest gathers there. r²SCAN relaxed 5 of the potential's forms on the faces. The two materials stay joined at the cell's second interface.", "lab_check": "This sort missed its lab check, of the sign of a guest's effect on adhesion. With the guest in the lowest form that counted on either face, r²SCAN (in some cases r²SCAN+rVV10) had the right sign in 12 of 13 cases where it lowers a measured adhesion, and in 6 of 11 where it raises one (3 of 11 before we found values on oxides' faces unsound, and stopped counting them). With the guest kept on the wire's face those were 9 of 13 and 9 of 11. Most of the measurements are loose, and a bare face can be far more reactive than a real one.", "doubts": ["Some of these results are doubtful; see the notes after them."], "with_the_guest_on_the_face_of_the_wire": {"form": "0.7 Å beyond the outermost plane of the face of TiSi2, with one Ti site left empty 2.7 Å away", "r²SCAN": {"site_without_the_guest": {"neighbours": "5 Si at a mean 2.49 Å and 4 Ti at a mean 3.28 Å"}, "guest_off_that_site_A": 2.67, "guest_to_neighbours_A": {"Ti": [2.29], "Si": [3.03, 3.43, 3.46, 3.74]}, "largest_move_of_the_host_A": 1.09, "guest_Bader_charge_e": -0.62, "change_in_work_function_eV": 0.25, "segregation_energy_eV": -7.28}, "change_in_work_of_separation_eV_per_guest": {"r²SCAN": -4.62, "PBEsol": -4.41, "RPBE": -4.55}, "at_this_coverage": {"r²SCAN": {"J_m2": -0.54, "percent_of_the_clean_work": -12.4}}, "agreement": "The methods agree on the sign. In r²SCAN, PBEsol and RPBE it lowers the work of this parting, which may not be the easiest. They span 0.21 eV, or 5% of the largest."}, "with_the_guest_on_the_face_of_the_other_material": "No form there counted, so there's no value, though that parting may be the easier one.", "notes_on_the_results": {"doubts": ["Relaxed again without the guest, the host of the form on the TiSi2 ends in another form, 0.09 eV below the clean parted cell in r²SCAN. The guest's energies there count from that host. If it takes that form only once the guest has gone, they're too high by as much.", "A form on the faces that relaxed about 1.3 eV lower isn't counted, since in it the host slid or rebuilt.", "A form that counts on the faces moves three or more of the host's atoms by over 0.6 Å in this narrow cell, so its energy may depend on the coverage. ", "In r²SCAN, on the faces, the cell without the guest is magnetic, which may be an artefact.", "The clean TiSi2 parts more easily within itself, so this isn't where the joint would break, and its own atoms may also gain by staying on the other face.", "So its faces are metastable, and the value of a guest that disturbs them is unsure by up to about 3.9 eV."]}}, "structure": {"about": "The lowest form at the interface, relaxed in r²SCAN, in Å, from the guest outwards. The interface is normal to z.", "cell": [[11.873, 4.132, 0.0], [2.315, 12.397, 0.0], [0.306, 0.094, 21.004]], "atoms": "Cl 0.00 0.00 0.00; Si -0.95 -1.78 0.78; Si -0.16 1.88 1.40; N 1.05 1.07 2.41; N -0.51 -1.47 2.43; Si 2.39 1.15 -1.23; Si -2.52 1.11 -1.09; Si 0.26 -2.79 -0.99; Si 0.69 2.77 -0.89; Si 2.29 -1.53 -1.34; N -1.64 1.27 2.26; Si -2.71 -1.48 -1.03; Si -0.05 1.13 -3.20; Si -0.07 -1.43 -3.19; Ti -0.39 0.21 3.55; N 2.45 -1.70 1.99; Si 3.39 -0.46 1.08; Si 1.78 -3.10 1.07; Ti -3.15 2.15 1.12; Ti -2.50 -0.17 -3.20; Ti 2.32 -0.11 -3.38; N -0.13 3.54 2.27; Ti 2.45 0.11 3.54; N -3.43 -1.17 2.40; Ti 0.88 -2.38 3.59; Ti -3.45 -2.82 1.08; Ti -2.02 -2.20 3.55; N 3.99 0.67 2.31; Ti 1.33 2.69 3.58; Ti 1.42 4.30 1.16; Ti 4.55 -0.20 -1.07; Si 2.17 2.61 -3.25; N 0.91 -4.00 2.31; Si -2.53 2.43 -3.24; Si -2.54 3.84 -1.33; Ti -3.13 0.44 3.63; Si -2.28 -2.69 -3.28; Si -4.66 -0.23 1.47; Ti -1.58 2.88 3.63; N -2.10 -3.81 2.28; N 1.02 -0.71 4.78; Ti 2.32 -4.25 -1.10; Si -2.40 -4.12 -1.40; N 2.79 3.40 2.33; Ti -0.17 3.88 -3.13; Si 2.36 -2.92 -3.31; Ti -4.94 -0.16 -0.98; Ti -1.63 4.66 1.12; Si 2.87 4.18 -0.98; N -1.84 -0.52 4.84; N -0.22 1.92 4.84; Si -0.10 5.16 -0.93; Ti -0.09 -4.23 -3.14; Si 4.35 -2.73 -1.21; N -4.54 1.31 2.39; N -2.97 3.77 2.33; Si 4.65 2.49 -0.98; Si -4.87 2.51 -0.99; Si 1.02 0.58 -5.44; Si -1.22 -0.81 -5.38; Si -0.36 -5.58 -1.01; N -0.60 -3.11 4.79; N 2.64 1.70 4.81; Si 4.68 1.26 -3.22; Ti -1.29 1.90 -5.35; Si -5.00 -2.82 -1.03; Ti 3.83 -2.59 3.58; Ti 5.56 1.41 1.20; Si 4.65 -1.48 -3.28; Ti -0.74 -4.73 3.46; Ti 1.10 -2.16 -5.40; Ti 4.11 2.42 3.52; Si -4.86 1.23 -3.17; Si 4.08 -4.26 0.75; Ti -2.23 -5.43 1.02; Si -4.88 -1.55 -3.15; Ti 4.31 4.07 1.22; N -3.08 2.12 4.82; N 3.74 -4.25 2.43; Ti 1.12 0.94 6.03; N 3.89 -0.92 4.78; Ti -0.47 -1.42 6.05; N 2.30 -3.32 4.79; Ti 0.06 5.27 3.55; Si 1.08 3.30 -5.36; Ti -4.88 -1.95 3.68; Ti -4.42 3.05 3.53; Ti -1.73 1.17 6.11; Ti 5.44 -0.21 3.58; Si -3.75 0.55 -5.32; N -4.96 -3.55 2.38; Si 3.53 -0.80 -5.47; Si -1.29 -3.58 -5.36; N 1.54 6.01 2.23; Si 2.25 5.38 -3.13; N -3.48 -2.90 4.84; N 1.38 4.33 4.84; Ti 3.45 1.91 -5.37; Ti 2.41 -1.65 6.04; N -4.70 -0.26 4.87; N -1.46 4.55 4.82; Ti -3.63 -4.56 3.50; Ti -3.66 -2.16 -5.31; Ti 4.59 4.01 -3.11; Ti 2.88 5.08 3.60; Si -4.54 -5.15 -0.51; N 5.73 3.15 2.36; Ti -4.85 3.97 -3.16; Ti -3.32 -1.22 6.11; Ti -0.12 3.60 6.09; Si -2.57 -5.85 -3.17; Si -1.36 4.64 -5.24; Ti -4.82 -4.32 -3.08; Si -3.65 3.31 -5.33; Ti 4.03 0.72 6.03; Ti 0.81 -4.05 6.04; Si 1.15 -4.89 -5.33; N -0.34 0.21 7.33; Si 3.50 -3.61 -5.37; Si 4.86 5.58 -0.91; Ti 2.77 3.38 6.05; N 5.51 1.47 4.84; Ti -2.07 -3.84 6.11; Ti 3.19 6.70 1.17; N -3.66 -6.22 2.34; N -2.19 -5.47 4.80; N 4.43 5.73 2.36; N 4.27 4.09 4.82; Si 1.09 -0.71 -7.53; Si -1.36 0.50 -7.53; N 2.53 0.00 7.25; N 0.92 -2.40 7.27; Ti -4.58 1.40 6.07; Ti -2.99 3.79 6.07; Si 3.38 4.66 -5.31; N 1.27 2.64 7.28; N -1.97 -2.17 7.35; Ti 1.12 1.97 -7.64; N -1.60 2.84 7.31; Si -3.58 -4.91 -5.22; Ti -1.32 -2.22 -7.61; N -3.21 0.44 7.35; Ti 1.05 6.08 -5.28; Si -1.24 3.38 -7.38; Ti 3.66 -4.26 6.04; Ti 5.75 4.84 3.61; Si -3.64 -0.73 -7.47; Si 3.44 0.54 -7.60; Si 1.08 -3.57 -7.50; Si 5.85 3.33 -5.32; Ti 1.07 -0.75 8.50; Ti -3.70 1.93 -7.52; N 3.78 -2.59 7.28; Ti 3.47 -2.22 -7.56; Ti -4.96 -3.60 6.13; Ti 1.51 5.98 6.09; Si 4.53 6.69 -3.18; N 4.15 2.42 7.28; Ti -0.21 1.86 8.54; N -5.08 -5.28 4.84; N 2.99 6.72 4.81; N -0.70 -4.78 7.34; Si -6.03 -3.62 -5.32; Ti -1.81 -0.51 8.62; Si -6.32 -6.13 0.71; Si 1.08 4.71 -7.40; Si 3.47 3.37 -7.41; Ti 5.66 3.14 6.10; Si -3.71 -3.65 -7.30; Si -4.82 -6.92 -3.14; Si -1.19 -4.96 -7.44; N -4.85 -1.93 7.36; Ti 2.64 1.67 8.46; N 0.01 5.26 7.34; Ti -0.61 -3.10 8.52; N -4.48 3.06 7.32; N 5.39 -0.19 7.34; N 2.17 -4.99 7.31; N -6.59 -5.99 2.42; N 2.88 5.03 7.33; Ti -5.16 -6.96 3.53; Ti -3.07 2.12 8.58; N -3.58 -4.55 7.36; Ti 4.55 7.37 3.59; Ti 2.31 -3.32 8.52; Ti -3.69 -6.21 6.08; Ti 3.89 -0.94 8.56; Ti 4.39 5.75 6.12; Ti 1.38 4.28 8.59; Ti -3.49 -2.87 8.63; Ti -1.50 4.50 8.57; Ti -4.71 -0.25 8.58; N 1.25 0.94 9.72; Ti -0.19 -0.04 -9.86; Ti -6.05 -2.21 -7.54; N -0.34 -1.52 9.80; Si -2.25 1.56 -9.54; Ti 5.80 6.06 -5.30; Si 2.20 -1.43 -9.59; N 5.92 6.47 4.83; N -1.65 1.11 9.82; Si -0.19 2.99 -9.61; N 2.41 -1.70 9.68; Si -3.01 -1.77 -9.54; Si -0.21 -2.73 -9.84; Ti -5.98 -6.35 -5.32; Si 2.28 1.10 -9.94; Ti 3.42 6.11 -7.50; N -0.11 3.49 9.66; Ti 5.50 1.50 8.60; Ti -3.60 -6.33 -7.34; Ti 4.25 4.10 8.56; Ti -2.25 -5.49 8.63; N -3.31 -1.12 9.88; Si 5.75 4.66 -7.44; N 5.79 4.80 7.32; N 2.76 3.31 9.61; N 3.91 0.81 9.78; N -2.06 -3.84 9.64; Ti -2.50 -4.24 -9.46; Ti 2.29 4.05 -9.64; Ti -2.47 4.13 -9.62; Ti -6.58 -5.99 6.06; N -2.99 3.77 9.63; Si -6.02 -4.98 -7.46; Ti 2.40 -4.25 -9.67; Si -0.03 5.38 -9.41; Ti -4.94 -0.12 -9.68; Ti 4.74 -0.24 -9.82; N -4.59 1.50 9.84; N 0.78 -4.07 10.20; Si 4.67 2.93 -9.60; Si -0.09 -5.51 -9.64; Si 4.80 -2.90 -9.61; N 3.69 -4.24 9.61; Si -4.93 2.52 -9.69; Si -4.85 -3.32 -9.54; N -6.68 -7.66 4.81; Ti 3.01 6.69 8.57; N 5.22 -1.86 9.83; Ti -5.12 -5.27 8.60; N -5.19 -6.92 7.31; N -5.08 -3.54 9.77; N 5.67 3.17 9.77; N 1.50 5.94 10.23; Si 4.60 5.43 -9.58; Si -4.65 -5.72 -9.50; Si 5.88 7.47 -7.45; N 4.39 5.76 9.72; Ti 5.89 6.48 8.53; N -3.82 -6.27 9.87; Si -6.05 -7.77 -7.42; Ti -6.71 -7.66 8.53"}, "run_times": ["relaxations with the learned potential PET-MAD, which propose the guest's sites, 3 runs (96 to 253 atoms): 256 to 1,614 s each on 16 vCPUs (AMD EPYC, Intel Xeon).", "r²SCAN relaxation in our DFT code, 11 runs (96 atoms): 71 to 496 s each on 8 vCPUs (AMD EPYC, Intel Xeon).", "r²SCAN single point, with a search for lower electronic states, in our DFT code, 2 runs (96 atoms): 318 to 721 s each on 8 vCPUs (AMD EPYC, Intel Xeon).", "PBEsol stresses of the perfect crystal, for its lattice, in our DFT code (6 atoms): 76 s on 16 vCPUs (AMD EPYC).", "PBEsol single point, with a search for lower electronic states, in our DFT code, 2 runs (96 atoms): 182 to 323 s each on 8 vCPUs (AMD EPYC, Intel Xeon).", "RPBE stresses of the perfect crystal, for its lattice, in our DFT code (6 atoms): 59 s on 16 vCPUs (AMD EPYC).", "RPBE single point, with a search for lower electronic states, in our DFT code, 2 runs (96 atoms): 148 to 160 s each on 8 vCPUs (AMD EPYC).", "r²SCAN relaxation in our DFT code, 12 runs (253 atoms): 21 to 96 s each on one H100.", "r²SCAN relaxation in our DFT code, 18 runs (253 atoms): 334 to 2,163 s each on 16 vCPUs (AMD EPYC, AMD EPYC 9755, Intel Xeon).", "r²SCAN single point, with a search for lower electronic states, in our DFT code, 8 runs (253 atoms): 969 to 1,640 s each on 32 vCPUs (AMD EPYC, Intel Xeon).", "PBEsol single point, with a search for lower electronic states, in our DFT code, 5 runs (253 atoms): 33 to 73 s each on one H100.", "PBEsol single point, with a search for lower electronic states, in our DFT code (253 atoms): 901 s on 32 vCPUs (Intel Xeon).", "RPBE single point, with a search for lower electronic states, in our DFT code, 5 runs (253 atoms): 36 to 84 s each on one H100.", "RPBE single point, with a search for lower electronic states, in our DFT code (253 atoms): 505 s on 32 vCPUs (AMD EPYC).", "r²SCAN single point, with a search for lower electronic states, in our DFT code, in which at least one calculation stopped for want of memory (253 atoms): 2,854 s on 32 vCPUs (Intel Xeon).", "r²SCAN single point, with a search for lower electronic states, in our DFT code, 4 runs (253 atoms): 117 to 198 s each on one H100."]}